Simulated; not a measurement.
{"formula": "Y2Al", "space_group": "P6_3/mmc", "property": "relaxed structure and formation energy", "method": {"name": "r²SCAN", "program": "dft", "known_error": "On alloys and other crystals with few anions or none in our tests, it missed measured formation enthalpies by 0.05 eV per atom and volumes by 1.5% on average. Its competing phases and elements may have used any of our builds. Put on one zero, their energies agreed within 0.13 meV per atom in nine of ten, but about one magnetic run in fifty ended in another state."}, "notes": ["A learned potential took the relaxation's first steps, and DFT finished it. No distortion of lower symmetry was looked for, except any that an order of spins or orbitals brings, so the crystal may be unstable against one.", "The hull is built from a list of measured and predicted phases of these elements, in the same method. Most of those were relaxed by a learned potential and then loosely by DFT, which in a few left the potential's cell as it was.", "In our tests the cohesive energies of 22 transition metals missed by 0.4 eV per atom on average, and a compound carries its elements' errors in proportion.", "The states at the Fermi level are averaged over about 0.1 eV.", "A label such as Y1 counts that element's sites, in the structure's order.", "The formation energy is relative to hcp Y (ferromagnetic in r²SCAN, unlike the real metal; the moments lower that metal by about 40 meV per Y atom) and fcc Al."], "caution": "Some of these results are doubtful; see the notes after them.", "structure": {"cell": {"a": 5.258, "c": 6.684}, "sites": [["Y", "2a", 0, 0, 0], ["Y", "2c", "1/3", "2/3", 0.25], ["Al", "2d", "1/3", "2/3", 0.75]], "relaxed_in": "r²SCAN", "before_relaxation": {"source": "a calculated one from the Alexandria database", "space_group": "P6_3/mmc", "cell": {"a": 5.254, "c": 6.674}, "sites": [["Y", "2a", 0, 0, 0], ["Y", "2c", "1/3", "2/3", 0.25], ["Al", "2d", "1/3", "2/3", 0.75]]}}, "values": {"formation_energy_eV_per_atom": -0.322, "energy_above_hull_meV_per_atom": 14, "cohesive_energy_eV_per_atom": 4.27, "band_gap_eV": 0.0, "states_at_fermi_level_per_eV_per_atom": 1.05, "unenhanced_sommerfeld_coefficient_mJ_per_K2_per_mol_of_atoms": 2.48, "density_g_per_cm3": 4.25, "volume_Å3_per_atom": 26.67, "magnetic_order": "ferromagnetic", "kind_of_order_is_decided_in_this_method": false, "net_moment_μB_per_formula_unit": 0.73, "dimensions_of_bonding": 3, "is_polar": false, "nearest_neighbours_Å": {"Y–Al": 3.04, "Y–Y": 3.34}, "neighbours": {"Y1": "8 Y (2 at 3.34 and 6 at 3.47 Å) and 6 Al at 3.47 Å", "Y2": "5 Al (3 at 3.04 and 2 at 3.34 Å) and 6 Y at 3.47 Å", "Al": "11 Y (3 at 3.04, 2 at 3.34 and 6 at 3.47 Å)"}, "lowest_mixture_of_other_formulas": [{"formula": "Y3Al2", "space_group": "I4/mcm", "share_of_atoms": 0.833, "formation_energy_eV_per_atom": -0.4, "structure_is_by_analogy": true}, {"formula": "Y", "share_of_atoms": 0.167}], "energy_above_that_mixture_meV_per_atom": 12}, "measured": ["Measured on Y2Al (Pnma): density 4.344 g/cm³ (X-ray density)."], "notes_on_the_results": {"notes": ["The crystal lies 14 meV per atom above another structure of this formula, one from the Materials Project in space group Pnma. That structure has a formation energy of −0.336 eV per atom and 26.8 Å³ per atom, and is listed with 12 atoms in its primitive cell. On its own mesh of k-points, that structure's gap is zero in r²SCAN. The Materials Project or the COD lists a sample in that space group.", "The relaxed crystal is itself among the listed phases, one built by analogy with a form of Y₂In.", "The magnetic order is undecided, since the lowest states are too close to rank with confidence. DFT often gives a metal weak moments that the real one lacks, so this one's may not be real."]}, "run_times": {"relaxation_and_ground_state": ["The learned potential PET-MAD, first guess at the structure, which DFT may not use (6 atoms): 14 s on 4 vCPUs (AMD EPYC).", "r²SCAN single point, 7 runs: from 5 s (6 atoms, 384 k-points, light settings) to 34 s (12 atoms, 192 k-points, spin-polarised, light settings) on 4 vCPUs (AMD EPYC), summing to 1.7 min.", "r²SCAN single point, 3 runs (12 atoms, 192 k-points, spin-polarised, light settings): 15 to 70 s each on 16 vCPUs, summing to 1.7 min.", "r²SCAN relaxation, 5 runs: from 5 s (6 atoms, 800 k-points, 4 steps) to 73 s (12 atoms, 147 k-points, spin-polarised, 4 steps) on 16 vCPUs (AMD EPYC), summing to 2.1 min.", "r²SCAN single point with band energies (6 atoms, 800 k-points, bands at 146 k-points, spin-polarised): 10 s on 16 vCPUs (AMD EPYC).", "Together these used 72 vCPU-minutes."]}}